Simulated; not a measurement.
{"formula": "Cs4As2O5", "space_group": "Cm", "property": "orbital make-up of the electronic states", "method": {"name": "r²SCAN+rVV10, with Löwdin's projections of the states", "program": "our DFT code", "known_error": "In our tests on 61 crystals, our DFT code and VASP agreed within 0.05 eV on a centre and 1 point on a share nine times in ten, but another choice of orbitals often changes a share by 10 to 60% of itself, and typically moves a centre by 0.1 eV, or by 0.3 for an early metal's d and 0.7 for a metal's p."}, "notes": ["Our DFT code projects the states on free atoms' orbitals, made orthogonal by Löwdin's method, and our own script averages over energy, so counts and shares are approximate.", "A shell's centre is the mean energy of the middle 80% of its filled states, over all its element's atoms, and its marks are the means around their 10% and 90% points. Its count includes its share of the bonds, so a formally empty shell has one too.", "What a shell has below the lowest energy that is counted, as in the 2s bands of N, O and F, is left out, so its count can be short.", "Energies are from the valence-band top, and states are counted down to −12 eV, or −17 for Cs 5p and As 4s. A shell may have gaps between its marks, so its centre is a mean and needn't be a level. Weight in a distant band can pull a mark far out, and the centre too.", "The shares of the highest filled and the lowest empty state are means over any states that are degenerate with them. Those within 0.3 eV can differ, since a flatter band nearby can outweigh that state.", "The empty d shell of Cs isn't projected on, so the other atoms' shares take in part of that weight.", "These states are calculated without spin–orbit coupling, which would split Cs 5p.", "The remaining notes are on the crystal's structure and ground state.", "The gap in r²SCAN+rVV10 is typically 20 to 30% too narrow, by our tests."], "caution": "Some of these results are doubtful; see the notes after them.", "values": {"filled_shells": {"Cs 5p": {"electrons_per_atom": 5.9, "centre_eV": -7.96, "lower_mark_eV": -8.8, "upper_mark_eV": -7.1}, "As 4s": {"electrons_per_atom": 1.2, "centre_eV": -7.26, "lower_mark_eV": -10.0, "upper_mark_eV": -0.5}, "As 4p": {"electrons_per_atom": 1.9, "centre_eV": -3.58, "lower_mark_eV": -6.6, "upper_mark_eV": -0.5}, "O 2p": {"electrons_per_atom": 5.1, "centre_eV": -2.43, "lower_mark_eV": -6.1, "upper_mark_eV": -0.9}}, "shares_within_0.3_eV_of_the_valence_band_top_percent": {"O 2p": 59, "As 4p": 19, "As 4s": 12, "the rest": 10}, "shares_within_0.3_eV_of_the_conduction_band_bottom_percent": {"As 4p": 29, "O 2p": 12, "As 4s": 2, "the rest": 57}, "shares_of_the_highest_filled_state_percent": {"O 2p": 59, "As 4p": 19, "As 4s": 13, "the rest": 8}, "shares_of_the_lowest_empty_state_percent": {"As 4p": 26, "O 2p": 10, "As 4s": 3, "the rest": 61}}, "structure": {"cell": {"a": 10.328, "b": 6.735, "c": 7.855, "beta": 100.49}, "sites": [["Cs", "2a", 0, 0, 0], ["Cs", "2a", 0.0038, 0, 0.5076], ["Cs", "2a", 0.33, 0, 0.3359], ["Cs", "2a", 0.6654, 0, 0.6632], ["As", "2a", 0.3665, 0, 0.8376], ["As", "2a", 0.6473, 0, 0.1855], ["O", "2a", 0.5376, 0, 0.9723], ["O", "4b", 0.092, 0.2979, 0.2885], ["O", "4b", 0.3847, 0.2008, 0.707]], "relaxed_in": "r²SCAN+rVV10", "starting_structure": "a calculated one from the Alexandria database"}, "ground_state": {"method": "r²SCAN+rVV10", "program": "our DFT code", "energy_above_hull_meV_per_atom": 46, "magnetic_order": "none"}, "notes_on_the_results": {"notes": ["The highest energy at which Cs 5p holds most of the states is −7.17 eV, and the next band begins 1.75 eV above that.", "The rest of the states lies in shells that aren't named, such as most elements' outer s, or in no orbital, as between the atoms. At the conduction-band bottom it is so large that the named shells are a poor description. Most metals' empty p shells aren't projected on, so their neighbours' counts and shares take in part of that weight."]}, "run_times": {"this_property": ["Our DFT code, r²SCAN+rVV10 single point with density of states (11 atoms, 100 k-points, 700-point k-mesh for the density of states): 57 s on 16 vCPUs (Intel Xeon)."]}}